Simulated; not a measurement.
{"formula": "Li2YIn", "space_group": "Fm-3m", "property": "relaxed structure and formation energy", "method": {"name": "r²SCAN", "program": "dft", "known_error": "On alloys and other crystals with few anions or none in our tests, it missed measured formation enthalpies by 0.05 eV per atom and volumes by 1.5% on average. Its competing phases and elements may have used any of our builds. Put on one zero, their energies agreed within 0.13 meV per atom in nine of ten, but about one magnetic run in fifty ended in another state."}, "notes": ["A learned potential took the relaxation's first steps, and DFT finished it. No distortion of lower symmetry was looked for, except any that an order of spins or orbitals brings, so the crystal may be unstable against one.", "The hull is built from a list of measured and predicted phases of these elements, in the same method. Most of those were relaxed by a learned potential and then loosely by DFT, which in a few left the potential's cell as it was.", "In our tests the cohesive energies of 22 transition metals missed by 0.4 eV per atom on average, and a compound carries its elements' errors in proportion.", "The states at the Fermi level are averaged over about 0.1 eV.", "Our list of phases has no other structure of this formula, so none was compared.", "The relaxed crystal is itself among the listed phases, one from the Materials Project."], "structure": {"cell": {"a": 6.841}, "sites": [["Li", "8c", 0.25, 0.25, 0.25], ["Y", "4a", 0, 0, 0], ["In", "4b", 0.5, 0.5, 0.5]], "relaxed_in": "r²SCAN", "before_relaxation": {"source": "a calculated one from the Alexandria database", "space_group": "Fm-3m", "cell": {"a": 6.857}, "sites": [["Li", "8c", 0.25, 0.25, 0.25], ["Y", "4a", 0, 0, 0], ["In", "4b", 0.5, 0.5, 0.5]]}}, "values": {"formation_energy_eV_per_atom": -0.385, "energy_above_hull_meV_per_atom": 0, "cohesive_energy_eV_per_atom": 2.8, "band_gap_eV": 0.0, "states_at_fermi_level_per_eV_per_atom": 0.22, "unenhanced_sommerfeld_coefficient_mJ_per_K2_per_mol_of_atoms": 0.51, "density_g_per_cm3": 4.51, "volume_Å3_per_atom": 20.01, "magnetic_order": "none", "dimensions_of_bonding": 3, "is_polar": false, "nearest_neighbours_Å": {"Li–In": 2.96, "Li–Y": 2.96}, "neighbours": {"Li": "4 Y at 2.96 Å, 4 In at 2.96 Å and 6 Li at 3.42 Å", "Y": "8 Li at 2.96 Å and 6 In at 3.42 Å", "In": "8 Li at 2.96 Å and 6 Y at 3.42 Å"}, "lowest_mixture_of_other_formulas": [{"formula": "Li13In3", "space_group": "Fd-3m", "share_of_atoms": 0.444, "formation_energy_eV_per_atom": -0.245, "structure_is_from": "the Materials Project"}, {"formula": "Y3In2", "space_group": "I4/mcm", "share_of_atoms": 0.417, "formation_energy_eV_per_atom": -0.592, "structure_is_by_analogy": true}, {"formula": "Li", "share_of_atoms": 0.139}], "energy_above_that_mixture_meV_per_atom": -30}, "notes_on_the_results": {"notes": ["The formation energy is relative to bcc Li, hcp Y (ferromagnetic in r²SCAN, unlike the real metal; the moments lower that metal by about 40 meV per Y atom) and tetragonal In.", "No moments survive from a start with parallel spins.", "It has no gap, as the valence and conduction bands overlap, by at least 0.36 eV."]}, "run_times": {"relaxation_and_ground_state": ["The learned potential PET-MAD, first guess at the structure, which DFT may not use (4 atoms): 9 s on 4 vCPUs (AMD EPYC).", "r²SCAN single point, 3 runs (4 atoms): from 2 s (432 k-points, light settings) to 3 s (432 k-points, spin-polarised, light settings) on 4 vCPUs (AMD EPYC), summing to 8 s.", "r²SCAN relaxation, 2 runs (4 atoms, 4 steps): 3 s (8×8×8 k-mesh) and 6 s (14×14×14 k-mesh) on 4 vCPUs (AMD EPYC).", "r²SCAN single point with band energies, 4 runs (4 atoms, 8×8×8 k-mesh): from 2 s (bands at 11 k-points) to 6 s (bands at 300 k-points) on 4 vCPUs, summing to 15 s.", "Together these used 2.7 vCPU-minutes."]}}